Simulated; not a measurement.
{"material": "amorphous Sb₃₉Ge₂₁Se₄₀", "nominal_atomic_percent": {"Ge": 21.0, "Sb": 39.0, "Se": 40.0}, "how_its_cells_were_made": "A learned potential (a NEP) cooled 6 melts of about 100 atoms (starting temperature 1200 K) at 0.7 K/ps, under 0.3 GPa, and another, PET-MAD, annealed them. VASP, in r²SCAN+rVV10 without spin, then relaxed each glass's atoms and volume at 0 K. The melts were cooled under a load, which was chosen to bring six trial glasses near their measured densities. So fast a quench leaves more disorder than a real glass has, and the composition may really crystallise or unmix.", "cells": 6, "density": {"method": "The volume that VASP's r²SCAN+rVV10 gave after the learned potential's quench.", "known_error": "It was about 4% under the measured density in 32 chalcogenide glasses and films.", "g_per_cm3": 5.34}, "thermal_conductivity": {"method": "Calculated by the harmonic theory of Allen and Feldman, in r²SCAN+rVV10 without spin, by our plane-wave PAW DFT code. That relaxed each cell's atoms again at its volume, to 0.003 eV/Å, and found its force constants by perturbation theory, at 300 eV and Γ. They were interpolated to 4×4×4 wavevectors, with the long-ranged forces of the Born charges. Those forces are left out in cells 1, 2, 5 and 6, where the filled and empty levels at that k-point, which may be a defect's, lie within 0.5 eV, and the levels there are smeared by 0.05 eV. A mode's diffusivity sums its couplings to the others by the heat flux, and we gave that sum's delta function a Gaussian's standard deviation of 0.36 to 0.38 meV, which is four spacings of the lower half of the modes. The modes have Bose–Einstein statistics, and the structure is frozen at every temperature. Anharmonicity, the long free paths of sound waves, any electrons' heat and a film's interfaces are left out.", "known_error": "It usually reads low, and it failed its check on changes. For about 35 chalcogenide glasses and films at room temperature, it gave a median of about 0.75 of the measured value, and 0.6 to 1.15 for eight in ten. Most bulk selenides read about 0.7, as did Ge₂Sb₂Te₅, the best-measured film, while one laboratory's films and two Te-rich glasses mostly read high. It followed the changes among bulk Ge–Ga–Se glasses, but among like tellurides it did worse than assuming none. Other temperatures are unchecked, and many such glasses soften or crystallise below 600 K.", "numerical_tests": "In tests on about ten chalcogenide cells, another k-point moved the value at 300 K by up to 4%, and the recommended 500 eV by about 1% at most. Leaving out the Born charges' forces lowered it by 2 to 6%. VASP's force constants, with our own sum, gave 7% more in one cell. Twice the atoms moved GeSe₂'s by −1 ± 3%.", "at_300_k_w_per_m_k": 0.161, "its_standard_error_over_the_cells": 0.003, "by_cell_at_300_k_w_per_m_k": {"1": 0.166, "2": 0.149, "3": 0.157, "4": 0.158, "5": 0.168, "6": 0.169}, "thermal_diffusivity_at_300_k_mm2_per_s": 0.118, "by_temperature_w_per_m_k": {"100 K": 0.148, "150 K": 0.156, "200 K": 0.159, "250 K": 0.16, "300 K": 0.161, "400 K": 0.162, "500 K": 0.162, "600 K": 0.162}, "notes_on_the_results": {"cautions": ["Cell 5: Its response to a field was very uneven, or off by over 10% by the program's estimate, so it was run again without the field."]}}, "minimum_thermal_conductivity": {"method": "Cahill and Pohl's formula, for comparison, with the speeds of sound from Voigt's averages of VASP's r²SCAN+rVV10 elastic constants. For those a learned potential proposed how the ions follow a strain.", "known_error": "It reads high. For about 35 chalcogenides, the value at 300 K was a median 1.3 times the measured one, and 1.1 to 2.1 for eight in ten. Such cells' Young's moduli average about 14% under the measured ones, so the speeds are probably a little low.", "longitudinal_and_transverse_speeds_km_per_s": [2.6, 1.43], "at_300_k_w_per_m_k": 0.31, "at_high_temperature_w_per_m_k": 0.32}, "thermodynamics": {"method": "Our harmonic sums over the same r²SCAN+rVV10 modes of our DFT code, at constant volume.", "known_error": "They weren't checked against measurements. They leave out anharmonicity, expansion, the glass transition and the configurational entropy.", "heat_capacity_j_per_g_k": {"100 K": 0.198, "150 K": 0.229, "200 K": 0.243, "250 K": 0.25, "300 K": 0.254, "400 K": 0.259, "500 K": 0.261, "600 K": 0.262}, "vibrational_entropy_at_300_k_j_per_k_and_mole_of_atoms": 43.3, "zero_point_energy_mev_per_atom": 23.3}, "vibrations": {"method": "Our sums over the same harmonic r²SCAN+rVV10 modes and Allen–Feldman diffusivities of our DFT code, with the cells pooled. A participation ratio is 1 where all atoms share a mode's energy equally.", "known_error": "They weren't checked against measurements. In four cells of various glasses, VASP's wavenumbers agreed within about 5 cm⁻¹ (root mean square). So small a cell describes the lowest band poorly, and overstates a localised mode's participation ratio.", "columns": ["per cent of the modes", "their mean diffusivity in mm²/s", "per cent of the conductivity at 300 K", "their mean participation ratio at Γ", "per cent of the infrared intensity at Γ, by the Born charges of cells 3 and 4"], "by_wavenumber_per_cm": {"0 to 20": [1.7, 0.581, 8.8, 0.31, 0.3], "20 to 40": [8.5, 0.317, 23.6, 0.47, 1.7], "40 to 60": [12.3, 0.221, 23.7, 0.49, 3.8], "60 to 80": [12.8, 0.163, 18.1, 0.46, 4.8], "80 to 100": [10.7, 0.114, 10.6, 0.41, 6.7], "100 to 120": [7.1, 0.073, 4.4, 0.29, 6.4], "120 to 140": [5.9, 0.047, 2.4, 0.2, 8.4], "140 to 160": [8.6, 0.042, 3.0, 0.19, 11.2], "160 to 180": [7.4, 0.033, 2.0, 0.16, 9.7], "180 to 200": [6.7, 0.026, 1.4, 0.13, 11.3], "200 to 220": [6.6, 0.018, 1.0, 0.11, 8.0], "220 to 240": [3.2, 0.011, 0.3, 0.07, 6.3], "240 to 260": [4.1, 0.012, 0.4, 0.07, 12.3], "260 to 280": [2.7, 0.008, 0.2, 0.06, 5.1], "280 to 300": [1.6, 0.003, 0.0, 0.04, 3.0], "300 to 320": [0.2, 0.001, 0.0, 0.04, 0.8]}}, "run_times": ["r²SCAN+rVV10 relaxation, perturbation theory and Allen–Feldman sums in our DFT code, 4 runs (98 to 102 atoms): 741 to 1,022 s each on 16 vCPUs (AMD EPYC).", "r²SCAN+rVV10 relaxation, perturbation theory with a field and Allen–Feldman sums in our DFT code, 3 runs (98 to 102 atoms): 955 to 1,485 s each on 16 vCPUs (AMD EPYC)."]}